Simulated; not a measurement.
{"formula": "Mn3Co20B6", "space_group": "Fm-3m", "property": "a calculation that gave no result", "of": {"calculation": "a search for hops corrected by DFT", "settings": {"ion": "Co", "by": "interstitial", "directions": 1}}, "method": {"name": "a search for hops corrected by DFT, for the crystal as relaxed in r²SCAN", "program": "UPET 0.3.1, and the DFT code"}, "notes": ["The remaining notes are on the crystal's structure and ground state.", "r²SCAN puts the magnetic metals Cr, Fe and Co too low in energy beside many of their compounds, so one that has been made can seem unstable, most of all where that element is among its competing phases.", "r²SCAN can give a metal moments that are too large, or that the real one lacks, and can choose the wrong order."], "structure": {"cell": {"a": 10.435}, "sites": [["Mn", "4a", 0, 0, 0], ["Mn", "8c", 0.25, 0.25, 0.25], ["Co", "32f", 0.3833, 0.3833, 0.3833], ["Co", "48h", 0, 0.173, 0.173], ["B", "24e", 0.2702, 0, 0]], "relaxed_in": "r²SCAN", "starting_structure": "a calculated one from the Materials Project"}, "ground_state": {"method": "r²SCAN", "program": "dft", "energy_above_hull_meV_per_atom": 44, "magnetic_order": "ferromagnetic"}, "notes_on_the_results": {"notes": ["No barrier is given for interstitial Co, since DFT didn't settle the saddle in 10 steps from the learned potential's structure. The search ran in the learned potential PET-OMat, in a supercell of 116 atoms that repeats every 10.4 Å, with the crystal's lattice held. The interstitial is neutral, since the crystal is a metal. As the potential relaxes it, without DFT, the interstitial can rest in several forms. Form A is at (0.50, 0.50, 0.50), with 8 Co at 2.28 Å and 6 B at 2.34 Å. Form B, which is 1.61 eV higher, is at (0.15, 0.15, 0.15), with 6 Co at 2.13 to 2.46 Å, 2 Mn at 2.24 to 2.56 Å and 3 B at 2.50 to 2.53 Å. Form C, which is 1.58 eV higher, is a pair of Co atoms 2.10 Å apart that share one Co2 site. Form D, which is 1.89 eV higher, is at (0.24, 0.32, 0.32), with 1 Mn at 1.99 Å and 6 Co at 2.13 to 2.49 Å. In r²SCAN, with the potential's correction for the cell's size, form A is the lowest, and form D is 2.43 eV higher. Energies are counted from the interstitial's lowest form, and the potential's values, with the same correction for the cell's size, are in brackets. Those values, all of the potential's other figures below and the lengths of the hops come from structures that the potential relaxed and DFT didn't. The interstitial's hops calculated in r²SCAN are one from form D to form D, of 1.19 Å along ⟨110⟩, with its saddle at 2.51 eV (2.02); one from form B to form D, of 1.08 Å, at 2.55 eV (1.98). DFT's steps broke off before they had settled the saddle at 2.55 eV, so that energy is only the last step's, and is no result. The potential's own energies, on structures that it relaxed and DFT didn't, give 2.02 eV. Taken as they stand, DFT's give a path in all three directions at 2.55 eV, which includes −0.05 eV for the cell's size, from structures that the potential relaxed and DFT didn't. That figure comes from a run that broke down, so it is no result. The path also needs 1 other kind of hop, with a lower saddle, which only the potential calculated. For such a defect a potential can be much farther from DFT than for a simple ion in a salt. In the supercell the potential has 2.03 eV for the saddle that limits its own easiest path, and on the same structures, with no atom moved, a second potential, MACE-MPA-0, has 1.53 eV."]}, "run_times": {"this_calculation": ["The learned potential PET-OMat, relaxations and nudged elastic bands for an interstitial's hops, then single points of the smaller cell in MACE-MPA-0 (117 atoms, at least 4 paths, minima and saddles relaxed again with 233 atoms): 24 min on 16 vCPUs (AMD EPYC).", "The learned potential PET-OMat, finite-difference Hessian to precondition DFT's steps, 4 runs (117 atoms): 93 to 99 s each on 4 vCPUs (Intel Xeon), summing to 6.5 min.", "r²SCAN single point, 25 runs (117 atoms, 54 k-points, spin-polarised): 3.1 to 19 min each on 16 vCPUs (AMD EPYC), summing to 5.1 h.", "Together these used 88 vCPU-hours."]}}